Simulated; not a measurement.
{"formula": "Ti4WIr5", "space_group": "P4/mmm", "property": "Bader charges", "method": {"name": "r²SCAN, with Bader's analysis of the density", "program": "our DFT code", "known_error": "In our tests on over 100 crystals, our DFT code's and VASP's mean charges of an element differed by 0.01 e in the median, and by about 0.3 e at most, in perchlorates, where our DFT code's match a calculation with all the electrons."}, "notes": ["Sites are numbered by element in the order of the structure's list, and are given only where an element's atoms differ by 0.05 e or more.", "A Bader charge is not an oxidation state: in a salt it's usually smaller, and in an alloy it also counts how the atoms share the space.", "Our own script averages the atoms' charges, and gives any maximum of the density on a bond between two like atoms of a non-metal or metalloid to those atoms.", "Electrons between the atoms, as in an electride, count as an atom's unless the density has a maximum there.", "The values leave out spin–orbit coupling."], "structure": {"cell": {"a": 2.875, "c": 17.977}, "sites": [["Ti", "2g", 0, 0, 0.2049], ["Ti", "2g", 0, 0, 0.4017], ["W", "1a", 0, 0, 0], ["Ir", "1d", 0.5, 0.5, 0.5], ["Ir", "2h", 0.5, 0.5, 0.1039], ["Ir", "2h", 0.5, 0.5, 0.3036]], "relaxed_in": "r²SCAN", "starting_structure": "a calculated one from the Alexandria database"}, "values": {"mean_charges_e": {"Ti": 1.52, "W": 0.96, "Ir": -1.41}, "charges_of_unlike_sites_e": {"Ir1": -1.52, "Ir2": -1.24, "Ir3": -1.52}, "mean_basin_volumes_Å3": {"Ti": 8.9, "W": 13.5, "Ir": 19.9}}, "ground_state": {"method": "r²SCAN", "program": "our DFT code", "energy_above_hull_meV_per_atom": 71, "magnetic_order": "none"}, "run_times": {"this_property": ["Our DFT code, r²SCAN single point with Bader charges (10 atoms, 576 k-points): 29 s on 4 vCPUs (AMD EPYC)."]}}